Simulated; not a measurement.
{"formula": "Ta2MoS6", "space_group": "Cm", "property": "relaxed structure and formation energy", "method": {"name": "r²SCAN+rVV10", "program": "dft", "known_error": "On layered crystals in our tests, it missed measured formation enthalpies by 0.08 eV per atom and volumes by 1.9% on average. Its competing phases and elements may have used any of our builds. Put on one zero, their energies agreed within 0.13 meV per atom in nine of ten, but about one magnetic run in fifty ended in another state."}, "notes": ["A learned potential took the relaxation's first steps, and DFT finished it. No distortion of lower symmetry was looked for, except any that an order of spins or orbitals brings, so the crystal may be unstable against one.", "The values with spin–orbit coupling rest on a further run, with no atom moved and the spins started along c. All the others leave it out.", "The hull is built from a list of measured and predicted phases of these elements, in the same method. Most of those were relaxed by a learned potential and then loosely by DFT, which in a few left the potential's cell as it was.", "In our tests the cohesive energies of 22 transition metals missed by 0.4 eV per atom on average, and a compound carries its elements' errors in proportion.", "The states at the Fermi level are averaged over about 0.1 eV.", "A label such as S1 counts that element's sites, in the structure's order.", "The formation energy is relative to bcc Ta, bcc Mo and orthorhombic S₈.", "Our list of phases has no other structure of this formula, so none was compared.", "The relaxed crystal is itself among the listed phases, one from the Materials Project."], "caution": "Some of these results are doubtful; see the notes after them.", "values": {"formation_energy_eV_per_atom": -1.123, "energy_above_hull_meV_per_atom": 15, "cohesive_energy_eV_per_atom": 5.69, "band_gap_eV": 0.0, "states_at_fermi_level_per_eV_per_atom": 0.42, "unenhanced_sommerfeld_coefficient_mJ_per_K2_per_mol_of_atoms": 1.0, "density_g_per_cm3": 6.32, "volume_Å3_per_atom": 18.99, "magnetic_order": "antiferromagnetic", "kind_of_order_is_decided_in_this_method": true, "net_moment_μB_per_formula_unit": 0.0, "formation_energy_with_spin_orbit_eV_per_atom": -1.119, "band_gap_with_spin_orbit_eV": 0.0, "states_at_fermi_level_with_spin_orbit_per_eV_per_atom": 0.46, "dimensions_of_bonding": 2, "is_polar": true, "nearest_neighbours_Å": {"Mo–S": 2.43, "Ta–S": 2.45}, "neighbours": {"Ta": "6 S (1 at 2.45 and 5 at 2.46 Å), 3 Mo at 3.28 Å and 3 Ta at 3.28 Å [TaS₆ trigonal prism]", "Mo": "6 S at 2.43 Å and 6 Ta at 3.28 Å [MoS₆ trigonal prism]", "S1": "1 Mo at 2.43 Å and 2 Ta at 2.46 Å", "S2": "1 Mo at 2.43 Å and 2 Ta at 2.46 Å", "S3": "1 Mo at 2.43 Å and 2 Ta at 2.46 Å", "S4": "1 Mo at 2.43 Å and 2 Ta at 2.45 and 2.46 Å"}, "lowest_mixture_of_other_formulas": [{"formula": "Ta4MoS10", "space_group": "Cm", "share_of_atoms": 0.833, "formation_energy_eV_per_atom": -1.167, "structure_is_from": "the Materials Project"}, {"formula": "MoS2", "space_group": "P6_3/mmc", "share_of_atoms": 0.167, "formation_energy_eV_per_atom": -0.991, "structure_is_from": "the Materials Project"}], "energy_above_that_mixture_meV_per_atom": 15}, "structure": {"cell": {"a": 5.684, "b": 9.848, "c": 6.395, "beta": 107.27}, "sites": [["Ta", "4b", 0, 0.1666, 0], ["Mo", "2a", 0.5004, 0, -0.0001], ["S", "2a", 0.0867, 0, 0.7462], ["S", "2a", 0.2558, 0, 0.2531], ["S", "4b", 0.0797, 0.3354, 0.7461], ["S", "4b", 0.2492, 0.3354, 0.2532]], "relaxed_in": "r²SCAN+rVV10", "before_relaxation": {"source": "a calculated one from the Materials Project", "space_group": "Cm", "cell": {"a": 5.715, "b": 9.898, "c": 6.672, "beta": 106.61}, "sites": [["Ta", "4b", 0, 0.1667, 0], ["Mo", "2a", 0.5, 0, 0.0001], ["S", "2a", 0.0897, 0, 0.7558], ["S", "2a", 0.2525, 0, 0.2439], ["S", "4b", 0.0829, 0.3356, 0.7557], ["S", "4b", 0.2459, 0.3356, 0.244]]}}, "notes_on_the_results": {"notes": ["Through its 6 S, Ta shares edges with 3 Ta and 3 Mo. Through its 6 S, Mo shares edges with 6 Ta.", "The strongest bonds, judged by their lengths, form layers, and the shortest contact between those is S–S at 3.54 Å.", "Only some starts reach its moments, and DFT often gives such a metal moments that the real one lacks, so this one's may not be real."]}, "run_times": {"relaxation_and_ground_state": ["r²SCAN+rVV10 single point, 10 runs: from 5 s (9 atoms, 180 k-points, light settings) to 94 s (18 atoms, 96 k-points, spin-polarised, light settings) on 4 vCPUs, summing to 6.0 min.", "r²SCAN+rVV10 single point, 4 runs (spin-polarised, light settings): from 19 s (18 atoms, 90 k-points) to 67 s (36 atoms, 48 k-points) on 16 vCPUs, summing to 2.4 min.", "r²SCAN+rVV10 relaxation, 7 runs: from 17 s (9 atoms, 240 k-points, 6 steps) to 2.2 min (18 atoms, 120 k-points, spin-polarised, 6 steps) on 16 vCPUs, summing to 8.2 min.", "r²SCAN+rVV10 single point with band energies (18 atoms, 360 k-points, bands at 409 k-points, spin-polarised): 3.3 min on 16 vCPUs (AMD EPYC).", "r²SCAN+rVV10 single point with density of states (18 atoms, 75 k-points, 600-point k-mesh for the density of states, spin-polarised): 60 s on 16 vCPUs (AMD EPYC).", "r²SCAN+rVV10+SOC single point with density of states (18 atoms, 75 k-points, 600-point k-mesh for the density of states): 17 min on 16 vCPUs (AMD EPYC).", "r²SCAN+rVV10+SOC single point with density of states (18 atoms, 75 k-points, 600-point k-mesh for the density of states): 51 s on one H100 GPU.", "Together these used 8.8 vCPU-hours and 51 s of an H100."]}}